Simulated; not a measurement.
{"formula": "Ta4AlC3", "space_group": "P6_3/mmc", "property": "the optical frequencies, with the atoms that move in each", "method": {"name": "lattice dynamics at Γ, starting from the crystal as relaxed in r²SCAN+rVV10", "program": "our DFT code", "run_in": "r²SCAN+rVV10", "as_run": ["Our DFT code calculated the vibrations at Γ from displacements in r²SCAN+rVV10, for the relaxed crystal."], "in_general": "The harmonic frequencies at the zone centre of the primitive cell are calculated in the ground state's own method and magnetic order, for a metal or an insulator. They leave out the longitudinal shift, anharmonicity and the rest of the zone, so they can't show that a crystal is stable. Against 15 or more crystals' measurements, r²SCAN's and HSE06's highest frequency was typically 2 or 3% off, more if soft. Our DFT code gives the force constants, or VASP the forces on displaced atoms, from which our own scripts take them. The scripts impose the crystal's symmetry and the acoustic sum rule, and find the modes.", "caveats": ["Two forms have this group. This is α, of the Ti₄AlN₃ type, and β is calculated apart."]}, "notes": ["Our DFT code calculated the vibrations at Γ from displacements in r²SCAN+rVV10, for the relaxed crystal."], "values": {"lowest_optical_vibration_at_Γ_in_cm⁻¹": 41, "highest_vibration_at_Γ_without_the_longitudinal_shift_in_cm⁻¹": 686}, "structure": {"cell": {"a": 3.119, "c": 24.125}, "sites": [["Ta", "4e", 0, 0, 0.1575], ["Ta", "4f", "1/3", "2/3", 0.0553], ["Al", "2c", "1/3", "2/3", 0.25], ["C", "2a", 0, 0, 0], ["C", "4f", "1/3", "2/3", 0.6079]], "relaxed_in": "r²SCAN+rVV10", "starting_structure": "a measured one from the Crystallography Open Database"}, "notes_on_the_results": {"notes": ["Optical vibrations at Γ in cm⁻¹, each with the element that has the largest share of its kinetic energy: 41 (×2, 95% Ta), 61 (95% Ta), 66 (×2, 92% Ta), 82 (×2, 97% Ta), 101 (91% Ta), 118 (×2, 93% Ta), 122 (×2, 96% Ta), 126 (×2, 100% Ta), 128 (×2, 100% Ta), 131 (98% Ta), 177 (95% Ta), 183 (×2, 90% Al), 183 (×2, 91% Al), 190 (100% Ta), 206 (98% Ta), 212 (100% Ta), 344 (92% Al), 344 (91% Al), 556 (×2, 97% C), 556 (×2, 97% C), 606 (95% C), 606 (95% C), 649 (98% C), 649 (98% C), 652 (×2, 97% C), 652 (×2, 98% C), 655 (×2, 97% C), 655 (×2, 98% C), 683 (100% C), 686 (100% C).", "Each element's frequency in cm⁻¹, if one of its atoms moved in every primitive cell, all in step, with the other atoms held, as a root mean square over sites and directions: Ta 149, Al 241 and C 623. That leaves out the forces between an atom and its own copies, the nearest 3.1 Å away, so an atom that moved alone could be far faster. The root mean square of all the frequencies at Γ, with the three acoustic ones as zero, is 405 cm⁻¹."]}, "run_times": {"this_calculation": ["Our DFT code, r²SCAN+rVV10 finite-difference Γ-point phonons with their ground state (16 atoms, 512 k-points): 4.8 min on 16 vCPUs (Intel Xeon)."]}}